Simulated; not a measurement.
{"material": "amorphous SiO₂/largely crystalline HfO₂ with an oxide layer of 50% Sr and 50% Ti", "family": "dipole layers between amorphous silica and largely crystalline hafnia", "design": {"dopant": "Sr", "codopant": "Ti", "share": 50}, "added_cations_1e14_per_cm2": {"Sr": 3.63, "Ti": 3.63}, "method": "Learned potentials made this structure. NEP89 quenched the two films, and PET-MAD relaxed them, and then, with every mass set to 25 u, melted the middle of the stack at 5000 K, held it at 3200 K for 4.5 ps, cooled it to 1400 K in 9 ps and then to 100 K, and relaxed it. r²SCAN at 500 eV (PAW, Γ point, dipole correction) then relaxed it for up to 12 steps, towards 0.12 eV/Å. Atoms tagged 0 stayed where the potentials put them, and those tagged 2 moved as one body. The undoped stacks' and crystalline oxides' values were calculated beforehand in the DFT code, with the same PAW files. A threshold shift is the vacuum step of a blank, which is the same stack with a layer of HfO₂, less this stack's.", "check_against_measurements": "This method missed its check: for six elements, differences between mean shifts were 0.32 V off, where 0.25 was allowed and predicting no change gives 0.44. That supports a large change's direction, and not its size. The other quantities are unchecked. Measured with Sr alone, in other stacks: the most negative of five caps of unknown dose (Kirsch et al., Applied Physics Letters, 2008), whose shifts were 0.25 to 0.6 V in size (Sivasubramani et al., VLSI Symposium 2007). Measured with Ti alone, in other stacks: about +0.25 V for 1 nm of its oxide (Maeng et al., Applied Physics Letters 96, 082905, 2010).", "limits": "There is no silicon channel, gate metal or fixed charge, and the layer was put at the interface by hand. The potentials have no explicit long-range electrostatics. PET-MAD's energies favour large dipoles more than r²SCAN's do, so it probably exaggerates differences between layers. The slab's free faces can set its gap. The melt's height is fixed by an assumed volume for each oxide, which the added thickness mostly repeats.", "note": "This is one small glass. Its step scatters from glass to glass by 0.6 to 1.2 V, depending on the layer, so only the mean of many is a prediction. A state's shares are as the DFT code divides it among the atoms, and another division would give other shares.", "zero_of_the_shifts": "The blank only adds HfO₂ to HfO₂, which should shift nothing, yet its vacuum step lies 0.26 ± 0.05 V from that of the stack with no layer, for an unknown cause. So the zero of these shifts is unsure by about that much, and those from the blank were mostly more negative than the measured ones.", "threshold_shift_of_all_cells_V": {"mean": -0.597, "standard_error": 0.075, "cells": 128, "mean_from_the_stack_with_no_layer": -0.332}, "r2SCAN": {"vacuum_step_hafnia_less_silica_eV": -1.644, "slab_gap_eV": 3.656, "highest_filled_state_shares": {"Si": 0.02, "O": 0.94, "Hf": 0.02, "Ti": 0.01, "Sr": 0.01}, "lowest_empty_state_shares": {"Si": 0.0, "O": 0.22, "Hf": 0.03, "Ti": 0.74, "Sr": 0.0}, "threshold_shift_V": 0.039, "largest_force_left_eV_per_angstrom": 0.091, "dopants": {"Sr": {"effective_coordination_number": 6.57, "oxygen_bond_angstrom": 2.57, "share_of_its_oxygens_on_Si": 0.5, "share_of_its_oxygens_on_Hf": 0.75}, "Ti": {"effective_coordination_number": 4.44, "oxygen_bond_angstrom": 1.887, "share_of_its_oxygens_on_Si": 0.28, "share_of_its_oxygens_on_Hf": 0.78}}, "Si_O_Si_bridges": 41, "oxygens_on_one_Si": 14, "O_O_bonds": 0}, "structure_from_the_learned_potentials": {"cell_angstrom": [10.5, 10.5, 29.0], "elements": "Si Si O O Si O O Si O Si Si Si O O O O Si Si O O O O Si O O O O O Si O Si O O O O O Si O Si O Si O O O O O O O O O Si O Si Si Si Si O Si O O O O O Si Si O O O O O O Si O Hf O Hf O O O O O O O O O Hf O Hf Hf O O O O O O Hf Hf O Hf Hf O O O O O O Hf Hf O Hf Hf Hf O O Hf O Hf O O Hf O Hf O O Hf Hf O Hf O O O O O O Hf O O O O Hf O Hf O O Ti Ti Ti O O O O O O Sr O Ti Sr O O Sr O O Sr O", "tags": "01100001000110100010110101011010010101101011100000010111000111101101010122212111112121121221121211112112222111212221222222221211222111221122111111111111111111111111", "positions_angstrom": [[4.136, 7.156, 6.335], [6.681, 1.075, 14.258], [7.825, 3.23, 11.47], [8.192, 3.64, 8.653], [0.783, 10.255, 5.987], [3.46, 0.611, 9.019], [5.888, 6.121, 8.554], [3.794, 6.64, 11.613], [10.328, 5.417, 7.932], [1.398, 2.364, 6.48], [1.23, 7.497, 5.906], [2.525, 5.303, 15.716], [8.697, 0.066, 12.128], [1.045, 3.868, 6.056], [2.99, 2.718, 10.361], [9.166, 0.664, 8.852], [3.33, 0.616, 7.412], [4.938, 7.411, 8.95], [6.463, 4.701, 13.333], [4.761, 0.127, 6.872], [1.066, 10.472, 13.486], [1.978, 4.563, 14.339], [5.347, 4.935, 7.531], [3.037, 0.328, 11.693], [4.253, 4.158, 8.441], [4.732, 6.793, 12.867], [7.31, 9.97, 7.088], [10.226, 7.13, 11.836], [8.937, 7.021, 10.785], [4.71, 5.647, 6.216], [8.663, 3.826, 10.202], [0.608, 2.029, 7.861], [0.932, 1.259, 5.351], [1.054, 0.872, 10.153], [3.703, 7.352, 7.894], [3.562, 5.209, 10.88], [5.804, 9.42, 7.156], [5.407, 3.515, 10.981], [1.03, 6.196, 11.447], [8.168, 1.87, 6.706], [10.419, 1.623, 9.275], [9.794, 10.191, 6.583], [7.144, 6.428, 16.175], [3.146, 9.047, 13.916], [1.791, 6.678, 16.153], [0.265, 6.257, 5.463], [1.03, 7.616, 7.535], [5.348, 8.243, 6.088], [2.071, 10.156, 7.005], [5.714, 8.797, 8.66], [7.937, 3.423, 7.08], [10.006, 2.906, 10.182], [8.584, 0.428, 7.33], [2.653, 1.123, 10.334], [4.082, 3.888, 10.104], [0.518, 4.309, 13.597], [6.418, 3.913, 6.903], [10.377, 4.962, 6.37], [2.784, 7.264, 5.478], [2.266, 7.003, 12.134], [6.046, 2.197, 13.259], [1.25, 6.281, 9.861], [3.581, 0.902, 14.236], [0.256, 6.779, 8.7], [2.681, 10.492, 13.262], [7.776, 7.938, 11.37], [2.973, 2.084, 6.782], [9.509, 7.573, 9.35], [0.846, 8.879, 5.136], [0.043, 2.748, 13.639], [8.918, 4.305, 6.125], [6.42, 3.471, 12.277], [3.567, 0.317, 23.8], [10.187, 7.315, 22.337], [6.053, 2.065, 22.037], [8.904, 5.584, 19.578], [6.051, 5.564, 22.044], [3.96, 10.212, 16.784], [7.347, 7.593, 14.002], [6.328, 3.638, 16.482], [4.846, 5.597, 18.184], [7.381, 0.945, 18.828], [0.802, 9.063, 22.044], [2.304, 3.666, 19.96], [0.8, 5.566, 22.05], [5.736, 6.274, 14.45], [1.728, 5.774, 18.89], [2.274, 2.066, 23.429], [5.825, 0.28, 17.747], [8.816, 3.814, 23.805], [8.776, 2.07, 21.841], [9.956, 0.498, 20.177], [4.413, 7.251, 20.282], [3.529, 2.072, 21.845], [4.126, 5.363, 15.389], [10.187, 3.815, 22.334], [3.387, 1.934, 19.697], [0.826, 4.721, 12.026], [3.474, 5.476, 19.77], [8.753, 2.157, 19.688], [6.052, 9.064, 22.041], [9.766, 7.616, 16.402], [10.034, 3.844, 20.208], [3.528, 9.063, 21.848], [3.565, 3.814, 23.803], [8.774, 5.564, 21.848], [2.273, 5.564, 23.433], [3.658, 9.097, 19.742], [10.056, 2.158, 18.178], [0.991, 3.791, 18.433], [2.273, 9.063, 23.432], [9.77, 0.869, 13.52], [8.816, 0.317, 23.795], [8.814, 7.315, 23.807], [7.522, 9.063, 23.429], [7.384, 6.761, 18.947], [10.19, 0.315, 22.328], [6.374, 3.814, 23.854], [3.524, 5.564, 21.847], [7.524, 2.066, 23.425], [3.564, 7.314, 23.802], [4.94, 0.315, 22.33], [6.377, 0.317, 23.854], [1.124, 3.813, 23.86], [5.885, 3.827, 18.32], [7.522, 5.563, 23.432], [7.622, 3.852, 19.259], [5.951, 7.272, 17.614], [1.127, 0.316, 23.855], [1.124, 7.317, 23.864], [6.374, 7.315, 23.857], [5.094, 7.997, 15.688], [4.791, 2.082, 18.12], [0.227, 9.49, 18.022], [4.936, 3.814, 22.329], [8.776, 9.061, 21.846], [4.758, 3.797, 20.165], [6.358, 10.097, 13.587], [0.802, 2.067, 22.041], [4.937, 7.313, 22.331], [4.75, 0.381, 20.155], [0.783, 7.341, 17.937], [10.065, 7.22, 19.864], [2.467, 8.21, 18.509], [0.738, 0.514, 18.758], [8.219, 8.106, 15.703], [7.79, 9.082, 12.875], [5.415, 8.984, 18.602], [8.736, 5.421, 10.535], [7.316, 9.07, 16.984], [2.252, 4.14, 16.835], [4.385, 7.574, 10.442], [9.927, 5.179, 17.886], [4.036, 2.694, 15.679], [10.0, 5.329, 14.27], [4.453, 9.709, 15.18], [0.766, 7.861, 14.237], [1.996, 1.888, 18.16], [9.084, 9.336, 14.327], [8.454, 9.088, 19.355], [2.199, 0.164, 19.9], [8.193, 1.522, 14.625], [8.561, 4.219, 15.799], [5.889, 0.799, 15.682]]}, "structure_after_r2SCAN": {"cell_angstrom": [10.5, 10.5, 29.0], "elements": "Si Si O O Si O O Si O Si Si Si O O O O Si Si O O O O Si O O O O O Si O Si O O O O O Si O Si O Si O O O O O O O O O Si O Si Si Si Si O Si O O O O O Si Si O O O O O O Si O Hf O Hf O O O O O O O O O Hf O Hf Hf O O O O O O Hf Hf O Hf Hf O O O O O O Hf Hf O Hf Hf Hf O O Hf O Hf O O Hf O Hf O O Hf Hf O Hf O O O O O O Hf O O O O Hf O Hf O O Ti Ti Ti O O O O O O Sr O Ti Sr O O Sr O O Sr O", "tags": "01100001000110100010110101011010010101101011100000010111000111101101010122212111112121121221121211112112222111212221222222221211222111221122111111111111111111111111", "positions_angstrom": [[4.136, 7.156, 6.335], [6.768, 0.974, 14.06], [7.865, 3.066, 11.4], [8.192, 3.64, 8.653], [0.783, 10.255, 5.987], [3.46, 0.611, 9.019], [5.888, 6.121, 8.554], [3.827, 6.623, 11.591], [10.328, 5.417, 7.932], [1.398, 2.364, 6.48], [1.23, 7.497, 5.906], [2.773, 5.212, 15.39], [8.982, -0.015, 11.915], [1.045, 3.868, 6.056], [2.983, 2.71, 10.369], [9.166, 0.664, 8.852], [3.33, 0.616, 7.412], [4.938, 7.411, 8.95], [6.584, 4.667, 13.127], [4.761, 0.127, 6.872], [1.196, 10.428, 13.444], [2.253, 4.453, 14.015], [5.347, 4.935, 7.531], [3.128, 0.315, 11.675], [4.253, 4.158, 8.441], [4.837, 6.833, 12.78], [7.31, 9.97, 7.088], [10.233, 7.072, 11.779], [8.934, 6.938, 10.74], [4.71, 5.647, 6.216], [8.698, 3.758, 10.181], [0.608, 2.029, 7.861], [0.932, 1.259, 5.351], [1.075, 0.832, 10.16], [3.703, 7.352, 7.894], [3.645, 5.176, 10.889], [5.804, 9.42, 7.156], [5.446, 3.42, 10.882], [1.06, 6.165, 11.389], [8.168, 1.87, 6.706], [10.446, 1.586, 9.27], [9.794, 10.191, 6.583], [7.359, 6.352, 15.941], [3.227, 8.954, 13.87], [2.038, 6.574, 15.847], [0.265, 6.257, 5.463], [1.03, 7.616, 7.535], [5.348, 8.243, 6.088], [2.071, 10.156, 7.005], [5.714, 8.797, 8.66], [7.937, 3.423, 7.08], [10.06, 2.886, 10.155], [8.584, 0.428, 7.33], [2.672, 1.111, 10.335], [4.094, 3.855, 10.082], [0.724, 4.242, 13.421], [6.418, 3.913, 6.903], [10.377, 4.962, 6.37], [2.784, 7.264, 5.478], [2.293, 6.935, 12.128], [6.037, 2.17, 13.206], [1.308, 6.332, 9.82], [3.683, 0.778, 14.25], [0.256, 6.779, 8.7], [2.799, 10.415, 13.228], [7.752, 7.876, 11.228], [2.973, 2.084, 6.782], [9.482, 7.524, 9.32], [0.846, 8.879, 5.136], [0.155, 2.718, 13.569], [8.918, 4.305, 6.125], [6.461, 3.384, 12.159], [3.94, 0.174, 23.401], [10.56, 7.172, 21.937], [6.426, 1.922, 21.637], [9.226, 5.432, 19.232], [6.424, 5.421, 21.644], [4.128, 10.006, 16.89], [7.559, 7.571, 13.804], [6.632, 3.512, 16.146], [5.128, 5.406, 17.813], [7.726, 0.835, 18.533], [1.175, 8.92, 21.645], [2.647, 3.522, 19.586], [1.172, 5.423, 21.651], [5.966, 6.247, 14.24], [1.992, 5.59, 18.575], [2.647, 1.923, 23.029], [6.142, 0.143, 17.575], [9.189, 3.671, 23.406], [9.149, 1.927, 21.442], [10.324, 0.353, 19.774], [4.809, 7.091, 19.869], [3.902, 1.929, 21.445], [4.373, 5.304, 15.123], [10.56, 3.672, 21.934], [3.714, 1.809, 19.308], [0.889, 4.642, 11.834], [3.776, 5.348, 19.394], [9.127, 2.023, 19.309], [6.425, 8.921, 21.642], [9.965, 7.54, 16.223], [10.396, 3.694, 19.824], [3.901, 8.92, 21.449], [3.938, 3.672, 23.404], [9.147, 5.421, 21.449], [2.646, 5.421, 23.034], [3.995, 8.956, 19.336], [10.367, 2.023, 17.759], [1.3, 3.646, 18.076], [2.646, 8.92, 23.032], [9.901, 0.795, 13.393], [9.189, 0.174, 23.396], [9.187, 7.172, 23.407], [7.895, 8.92, 23.03], [7.702, 6.605, 18.666], [10.563, 0.172, 21.929], [6.747, 3.671, 23.455], [3.897, 5.421, 21.447], [7.897, 1.923, 23.026], [3.937, 7.171, 23.402], [5.313, 0.172, 21.931], [6.75, 0.174, 23.455], [1.497, 3.67, 23.461], [6.226, 3.686, 17.993], [7.895, 5.42, 23.032], [7.979, 3.71, 18.906], [6.204, 7.107, 17.434], [1.5, 0.173, 23.455], [1.497, 7.174, 23.465], [6.747, 7.172, 23.458], [5.295, 7.944, 15.564], [5.111, 1.996, 17.761], [0.667, 9.345, 17.628], [5.309, 3.672, 21.93], [9.149, 8.918, 21.447], [5.094, 3.676, 19.801], [6.55, 10.097, 13.206], [1.175, 1.924, 21.642], [5.31, 7.17, 21.931], [5.124, 0.278, 19.716], [1.064, 7.162, 17.634], [10.392, 7.084, 19.519], [2.799, 7.927, 18.258], [1.113, 0.38, 18.366], [8.424, 8.039, 15.491], [7.966, 9.072, 12.651], [5.858, 8.83, 18.418], [8.729, 5.34, 10.56], [7.589, 9.055, 16.729], [2.524, 4.036, 16.489], [4.321, 7.591, 10.41], [10.234, 5.057, 17.534], [4.371, 2.712, 15.36], [10.304, 5.326, 14.139], [4.485, 9.59, 15.212], [0.888, 7.848, 14.102], [2.325, 1.768, 17.781], [9.236, 9.342, 14.171], [8.815, 8.946, 18.986], [2.552, 0.03, 19.529], [8.265, 1.465, 14.408], [8.857, 4.038, 15.501], [5.998, 0.556, 15.466]]}, "run_times": ["melt and quench of 2 cells with the learned potential PET-MAD, 64 runs (164 atoms): 2,207 to 5,026 s each on 4 vCPUs (AMD EPYC, Intel Xeon).", "r²SCAN relaxation, 128 runs (164 atoms): 118 to 1,129 s each on 16 vCPUs (AMD EPYC, Intel Xeon).", "HSE06 single point, 4 runs (164 atoms): 443 to 894 s each on 16 vCPUs (AMD EPYC, Intel Xeon)."]}